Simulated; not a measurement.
{"formula": "Cu3Cr4S8", "space_group": "R3m", "property": "relaxed structure and formation energy", "method": {"name": "r²SCAN", "program": "dft", "known_error": "On magnetic metals in our tests, it missed measured formation enthalpies by 0.08 eV per atom and volumes by 2% on average. Its competing phases and elements may have used any of our builds. Put on one zero, their energies agreed within 0.13 meV per atom in nine of ten, but about one magnetic run in fifty ended in another state."}, "notes": ["A learned potential took the relaxation's first steps, and DFT finished it. No distortion of lower symmetry was looked for, except any that an order of spins or orbitals brings, so the crystal may be unstable against one.", "The hull is built from a list of measured and predicted phases of these elements, in the same method. Most of those were relaxed by a learned potential and then loosely by DFT, which in a few left the potential's cell as it was.", "In our tests the cohesive energies of 22 transition metals missed by 0.4 eV per atom on average, and a compound carries its elements' errors in proportion.", "The states at the Fermi level are averaged over about 0.1 eV.", "A label such as Cr1 counts that element's sites, in the structure's order.", "The formation energy is relative to fcc Cu, antiferromagnetic bcc Cr and orthorhombic S₈.", "Our list of phases has no other structure of this formula, so none was compared.", "Without a U, r²SCAN can turn an insulating sulfide or selenide with moments into a metal, as r²SCAN did GaV₄S₈ in our tests, though most such metals had no gap in HSE06 either.", "r²SCAN can give a metal moments that are too large, or that the real one lacks, and can choose the wrong order."], "values": {"formation_energy_eV_per_atom": -0.797, "energy_above_hull_meV_per_atom": 34, "cohesive_energy_eV_per_atom": 4.08, "band_gap_eV": 0.0, "states_at_fermi_level_per_eV_per_atom": 0.35, "unenhanced_sommerfeld_coefficient_mJ_per_K2_per_mol_of_atoms": 0.82, "density_g_per_cm3": 4.26, "volume_Å3_per_atom": 17.02, "magnetic_order": "ferromagnetic", "kind_of_order_is_decided_in_this_method": true, "net_moment_μB_per_formula_unit": 11.02, "dimensions_of_bonding": 3, "is_polar": true, "nearest_neighbours_Å": {"Cu–S": 2.19, "Cr–S": 2.34}, "neighbours": {"Cu": "4 S (1 at 2.19, 1 at 2.32 and 2 at 2.34 Å) and 1 Cr at 2.65 Å [CuS₄ tetrahedron, angles 96 to 120°]", "Cr1": "6 S (3 at 2.40 and 3 at 2.42 Å) [CrS₆ octahedron, angles 87 to 93°]", "Cr2": "6 S at 2.34 to 2.57 Å and 1 Cu at 2.65 Å [CrS₆ octahedron, uneven bonds, angles 85 to 96°]", "S1": "3 Cu at 2.32 Å and 3 Cr at 2.57 Å", "S2": "3 Cr at 2.34 Å", "S3": "2 Cu at 2.34 Å and 3 Cr (1 at 2.42 and 2 at 2.46 Å)", "S4": "1 Cu at 2.19 Å and 3 Cr (2 at 2.38 and 1 at 2.40 Å)"}, "shortest_distances_of_other_pairs_Å": {"Cr–Cr": 3.37, "Cu–Cu": 3.48}, "lowest_mixture_of_other_formulas": [{"formula": "CuCr2S4", "space_group": "Fd-3m", "share_of_atoms": 0.933, "formation_energy_eV_per_atom": -0.89, "structure_is_from": "the Materials Project"}, {"formula": "Cu", "share_of_atoms": 0.067}], "energy_above_that_mixture_meV_per_atom": 34}, "structure": {"cell": {"a": 7.003, "c": 18.037}, "sites": [["Cu", "9b", 0.1654, 0.8346, 0], ["Cr", "3a", 0, 0, 0.8053], ["Cr", "9b", 0.1729, 0.8271, 0.1466], ["S", "3a", 0, 0, 0.0642], ["S", "3a", 0, 0, 0.5515], ["S", "9b", 0.1659, 0.8341, 0.3989], ["S", "9b", 0.1654, 0.8346, 0.8783]], "relaxed_in": "r²SCAN", "before_relaxation": {"source": "a guess, made by putting other elements into another crystal's structure, and relaxing or resizing it with learned potentials", "space_group": "R3m", "cell": {"a": 6.989, "c": 18.137}, "sites": [["Cu", "9b", 0.1655, 0.8345, 0], ["Cr", "3a", 0, 0, 0.8052], ["Cr", "9b", 0.1729, 0.8271, 0.1466], ["S", "3a", 0, 0, 0.0635], ["S", "3a", 0, 0, 0.5518], ["S", "9b", 0.1657, 0.8343, 0.3989], ["S", "9b", 0.1656, 0.8344, 0.8788]]}}, "notes_on_the_results": {"notes": ["Through its 4 S, Cu shares a face with 1 Cr, and corners with 4 Cu (Cu–S–Cu 97 to 98°) and 9 Cr. Through its 6 S, Cr1 shares edges with 6 Cr, and corners with 9 Cu. Through its 6 S, Cr2 shares a face with 1 Cu, edges with 6 Cr, and corners with 6 Cu.", "The relaxed crystal is itself among the listed phases, one built by analogy with a form of Cu₃V₄S₈."]}, "run_times": {"relaxation_and_ground_state": ["The learned potential PET-OMat, first guess at the structure, which DFT may not use (15 atoms): 11 s on 4 vCPUs (AMD EPYC).", "r²SCAN single point, 2 runs (15 atoms): 13 s (6×6×6 k-mesh, light settings) and 15 s (50 k-points, spin-polarised) on 4 vCPUs (AMD EPYC).", "r²SCAN single point, 14 runs (spin-polarised): from 12 s (15 atoms, 6×6×6 k-mesh, light settings) to 89 s (30 atoms, 256 k-points) on 16 vCPUs (AMD EPYC), summing to 8.0 min.", "r²SCAN relaxation, 4 runs (spin-polarised): from 18 s (30 atoms, 81 k-points, 4 steps) to 48 s (15 atoms, 162 k-points, 5 steps) on 16 vCPUs (AMD EPYC), summing to 2.2 min.", "r²SCAN single point with band energies, 2 runs (15 atoms, 8×8×8 k-mesh, spin-polarised): 33 s (bands at 3 k-points) and 38 s (bands at 111 k-points) on 16 vCPUs (AMD EPYC).", "Together these used 3.1 vCPU-hours."]}}